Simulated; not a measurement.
{"formula": "KAu2", "space_group": "P6_3/mmc", "property": "phonon spectrum", "method": {"name": "harmonic phonons by finite displacements in r²SCAN", "program": "The DFT code for the forces and phonopy 4.13 for the interpolation, with our own scripts for the force constants and sums", "known_error": "In our tests on crystals that r²SCAN makes metals without moments, the entropy at 298 K was typically 2% from the measured one and at worst 13% too low (13 crystals), the highest optical frequency at Γ, without any longitudinal shift, typically 4% and at worst 14% (14), and the zone's boundary wasn't tested."}, "notes": ["The force constants are from frozen waves at 4 distinct wavevectors, on a superlattice that is at least 11 Å across.", "The electrons are smeared by 0.15 eV, which weakens any anomaly that comes from the Fermi surface.", "The sums over the modes are given whether or not the crystal survives to each temperature, and leave out anharmonicity, thermal expansion and the electrons' part.", "The k-points can move a metal's low modes far: in our tests a denser mesh raised one by half in one metal, and made a large imaginary one real in another.", "An instability that the Fermi surface causes between the calculated wavevectors could be missed, as could a weak one to a uniform strain.", "The Debye temperature is that of a Debye spectrum with the same mean frequency, and can lie far from the usual one, which rests on the sound waves.", "The dispersion's lines are in the reciprocal axes of the conventional cell, and run from Γ up to the wave that doubles the primitive cell. A point with * is interpolated, which is least sure for the lowest branches, and can make a real mode imaginary.", "The values leave out spin–orbit coupling."], "structure": {"cell": {"a": 5.659, "c": 9.852}, "sites": [["K", "4f", "1/3", "2/3", 0.0605], ["Au", "2a", 0, 0, 0], ["Au", "6h", 0.833, 0.666, 0.25]], "relaxed_in": "r²SCAN", "starting_structure": "a measured one from the Crystallography Open Database"}, "values": {"has_imaginary_modes": false, "highest_frequency_cm-1": 164, "optical_frequencies_at_gamma_cm-1": [33, 33, 52, 52, 56, 56, 60, 60, 61, 70, 70, 75, 75, 77, 91, 95, 95, 95, 95, 123, 130, 130, 131, 138, 138, 140, 145, 153, 153, 153, 156, 158, 158], "frequencies_at_zone_boundary_cm-1": {"A": [22, 22, 22, 22, 42, 42, 54, 54, 54, 54, 65, 65, 65, 65, 75, 75, 87, 87, 95, 95, 95, 95, 124, 124, 134, 134, 134, 134, 147, 147, 153, 153, 156, 156, 156, 156], "M": [42, 43, 44, 51, 54, 54, 55, 56, 56, 58, 59, 64, 65, 66, 66, 67, 74, 80, 82, 95, 101, 106, 115, 120, 122, 125, 128, 130, 138, 140, 142, 152, 156, 160, 162, 164], "L": [45, 45, 47, 47, 52, 52, 54, 54, 60, 60, 61, 61, 62, 62, 69, 69, 81, 81, 84, 84, 104, 104, 116, 116, 124, 124, 134, 134, 135, 135, 148, 148, 159, 159, 162, 162]}, "dispersion_cm-1": {"(ζ, 0, 0)": {"ζ = 0": [0, 0, 0, 33, 33, 52, 52, 56, 56, 60, 60, 61, 70, 70, 75, 75, 77, 91, 95, 95, 95, 95, 123, 131, 131, 131, 138, 138, 140, 145, 153, 153, 153, 156, 158, 158], "ζ = 1/4*": [23, 23, 39, 48, 48, 50, 53, 56, 56, 59, 59, 65, 66, 68, 69, 70, 76, 87, 89, 93, 97, 98, 118, 125, 126, 129, 133, 135, 140, 142, 150, 151, 156, 157, 161, 161], "ζ = 1/2": [42, 43, 44, 51, 54, 54, 55, 56, 56, 58, 59, 64, 65, 66, 66, 67, 74, 80, 82, 95, 101, 106, 115, 120, 122, 125, 128, 130, 138, 140, 142, 152, 156, 160, 162, 164]}, "(ζ, ζ, 0)": {"ζ = 0": [0, 0, 0, 33, 33, 52, 52, 56, 56, 60, 60, 61, 70, 70, 75, 75, 77, 91, 95, 95, 95, 95, 123, 131, 131, 131, 138, 138, 140, 145, 153, 153, 153, 156, 158, 158], "ζ = 1/3*": [45, 48, 48, 50, 50, 54, 56, 60, 60, 60, 63, 63, 63, 63, 66, 66, 69, 69, 71, 93, 116, 116, 118, 118, 118, 120, 122, 131, 136, 136, 149, 149, 157, 157, 161, 164], "ζ = 1/2": [42, 43, 44, 51, 54, 54, 55, 56, 56, 58, 59, 64, 65, 66, 66, 67, 74, 80, 82, 95, 101, 106, 115, 120, 122, 125, 128, 130, 138, 140, 142, 152, 156, 160, 162, 164]}, "(0, 0, ζ)": {"ζ = 0": [0, 0, 0, 33, 33, 52, 52, 56, 56, 60, 60, 61, 70, 70, 75, 75, 77, 91, 95, 95, 95, 95, 123, 131, 131, 131, 138, 138, 140, 145, 153, 153, 153, 156, 158, 158], "ζ = 1/4*": [12, 12, 24, 30, 30, 53, 53, 55, 55, 55, 61, 61, 68, 68, 75, 75, 81, 90, 95, 95, 95, 95, 123, 128, 131, 131, 136, 136, 143, 146, 153, 154, 154, 155, 158, 158], "ζ = 1/2": [22, 22, 22, 22, 42, 42, 54, 54, 54, 54, 65, 65, 65, 65, 75, 75, 87, 87, 95, 95, 95, 95, 124, 124, 134, 134, 134, 134, 147, 147, 153, 153, 156, 156, 156, 156]}}, "density_of_states": {"bin_width_cm-1": 10, "percent_of_modes": [0, 0, 1, 3, 6, 17, 15, 5, 5, 5, 3, 4, 8, 8, 5, 9, 5]}, "mean_frequency_cm-1": 94, "mean_frequency_by_element_cm-1": {"K": 136, "Au": 73}, "debye_temperature_of_the_mean_frequency_K": 180, "widest_gap_cm-1": 0, "zero_point_energy_meV_per_atom": 17.5, "vibrational_free_energy_meV_per_atom": {"50 K": 16, "100 K": 7, "200 K": -25, "298 K": -69, "600 K": -248, "1000 K": -545}, "vibrational_entropy_J_per_K_mol_atoms": {"50 K": 9.7, "100 K": 22.2, "200 K": 38.0, "298 K": 47.6, "600 K": 64.9, "1000 K": 77.6}, "isochoric_heat_capacity_J_per_K_mol_atoms": {"50 K": 14.4, "100 K": 21.1, "200 K": 23.9, "298 K": 24.4, "600 K": 24.8, "1000 K": 24.9}, "isochoric_specific_heat_at_298_K_J_per_g_K": 0.169, "mean_on_site_force_constant_N_per_m": {"K": 44, "Au": 72}, "rms_displacement_along_one_axis_at_298_K_Å": {"K": 0.122, "Au": 0.109}, "rms_displacement_along_one_axis_at_0_K_Å": {"K": 0.058, "Au": 0.037}, "rms_displacement_by_axis_at_298_K_Å": {"K": {"c": 0.124, "perpendicular to c": 0.121}, "Au": {"c": 0.114, "perpendicular to c": 0.107}}}, "ground_state": {"method": "r²SCAN", "program": "dft", "energy_above_hull_meV_per_atom": 0, "magnetic_order": "none"}, "notes_on_the_results": {"notes": ["The zone's boundary is listed only where a wave doubles the cell. The softest mode there has 93% of its kinetic energy on Au, and moves the atoms mostly perpendicular to c. Au moves furthest.", "The spectrum has no gap wider than 6 cm⁻¹."]}, "run_times": {"this_property": ["r²SCAN single point, 7 runs (12 atoms, 600 k-points): 20 s to 6.0 min each on 4 vCPUs, summing to 24 min.", "r²SCAN single point, 9 runs (24 atoms, 300 k-points): 57 s to 3.0 min each on 16 vCPUs, summing to 15 min.", "r²SCAN single point, 7 runs (24 atoms, 300 k-points): 5 to 6 s each on one H100 GPU, summing to 38 s.", "phonopy, phonon spectrum and thermal properties from given force constants (12 atoms): 1 s on 4 vCPUs (AMD EPYC).", "phonopy, phonon density of states from given force constants (12 atoms): 2 s on 4 vCPUs (AMD EPYC).", "phonopy, phonon dispersion from given force constants (12 atoms): 1 s on 4 vCPUs (AMD EPYC).", "Together these used 5.7 vCPU-hours and 38 s of an H100."]}}